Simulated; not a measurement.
{"formula": "BaVSe3", "space_group": "P2_1/m", "property": "orbital make-up of the electronic states", "method": {"name": "r²SCAN+rVV10, with Löwdin's projections of the states", "program": "our DFT code", "known_error": "In our tests on 61 crystals, our DFT code and VASP agreed within 0.05 eV on a centre and 1 point on a share nine times in ten, but another choice of orbitals often changes a share by 10 to 60% of itself, and typically moves a centre by 0.1 eV, or by 0.3 for an early metal's d and 0.7 for a metal's p."}, "notes": ["Our DFT code projects the states on free atoms' orbitals, made orthogonal by Löwdin's method, and our own script averages over energy, so counts and shares are approximate.", "A shell's centre is the mean energy of the middle 80% of its filled states, over all its element's atoms, and its marks are the means around their 10% and 90% points. Its count includes its share of the bonds, so a formally empty shell has one too.", "Energies are from the valence-band top, and states are counted down to −17 eV. A shell may have gaps between its marks, so its centre is a mean and needn't be a level. Weight in a distant band can pull a mark far out, and the centre too.", "The shares of the highest filled and the lowest empty state are means over any states that are degenerate with them. Those within 0.3 eV can differ, since a flatter band nearby can outweigh that state.", "The rest of the states lies in shells that aren't named, such as most elements' outer s, or in no orbital, as between the atoms. Most metals' empty p shells aren't projected on, so their neighbours' counts and shares take in part of that weight.", "The empty d shell of Ba is projected on for the shares, and not for the counts.", "The d shell of Ba is wide enough to take in part of the neighbours' states, so its weight in the filled states can be too high.", "These states are calculated without spin–orbit coupling, which would split Ba 5p and Se 4p.", "The remaining notes are on the crystal's structure and ground state.", "Without a U, the gap in r²SCAN+rVV10 of a compound with moments on an open d shell can be several times too narrow.", "r²SCAN+rVV10 can choose the wrong magnetic order, or give one to a crystal that really has none."], "caution": "The crystal's structure or ground state is in some doubt; see the notes after the results.", "values": {"filled_shells": {"Ba 5p": {"electrons_per_atom": 6.0, "centre_eV": -13.13, "lower_mark_eV": -13.7, "upper_mark_eV": -12.2}, "V 3d": {"electrons_per_atom": 3.7, "centre_eV": -1.98, "lower_mark_eV": -4.8, "upper_mark_eV": -0.1}, "Se 4p": {"electrons_per_atom": 4.8, "centre_eV": -2.44, "lower_mark_eV": -4.0, "upper_mark_eV": -0.8}}, "shares_within_0.3_eV_of_the_valence_band_top_percent": {"V 3d": 73, "Se 4p": 23, "Ba 5d": 2, "the rest": 2}, "shares_within_0.3_eV_of_the_conduction_band_bottom_percent": {"V 3d": 65, "Se 4p": 23, "Ba 5d": 6, "the rest": 6}, "shares_of_the_highest_filled_state_percent": {"V 3d": 82, "Se 4p": 16, "Ba 5d": 1, "the rest": 1}, "shares_of_the_lowest_empty_state_percent": {"V 3d": 63, "Se 4p": 19, "Ba 5d": 14, "the rest": 4}, "other_spins_edge_below_the_valence_band_top_eV": 0.13, "other_spins_edge_above_the_conduction_band_bottom_eV": 0.49, "top_and_bottom_have_opposite_spins": false}, "structure": {"cell": {"a": 6.44, "b": 6.765, "c": 6.656, "beta": 109.94}, "sites": [["Ba", "2e", 0.2121, 0.25, 0.3044], ["V", "2e", 0.5817, 0.25, 0.9509], ["Se", "2e", 0.8565, 0.25, 0.8116], ["Se", "4f", 0.3257, 0.5071, 0.7521]], "relaxed_in": "r²SCAN+rVV10", "starting_structure": "a calculated one from the Alexandria database"}, "ground_state": {"method": "r²SCAN+rVV10", "program": "our DFT code", "energy_above_hull_meV_per_atom": 26, "magnetic_order": "ferromagnetic", "kind_of_order_is_decided_in_this_method": false}, "notes_on_the_results": {"notes": ["The highest energy at which Ba 5p holds most of the states is −12.78 eV, with no empty range between that and the next filled states.", "The remaining notes are on the crystal's structure and ground state.", "The crystal's relaxation began in space group P2_1/c with 20 atoms in the primitive cell, and ended within 0.03 Å of the higher symmetry of space group P2_1/m.", "The crystal lies 26 meV per atom above another structure of this formula, one from the Materials Project in space group Cmc2_1.", "Another structure of this formula, a measured one (COD 1521756) in space group P6_3/mmc, lies 12 meV per atom below the crystal.", "The magnetic order is undecided, since the lowest states are too close to rank with confidence.", "The gap depends on the order: in r²SCAN+rVV10 and on the same k-points, another state, with opposed spins and no net moment, has a gap that is 0.09 eV wider."]}, "run_times": {"this_property": ["Our DFT code, r²SCAN+rVV10 single point with density of states, 2 runs (20 atoms, 60 k-points, 384-point k-mesh for the density of states, spin-polarised): 5.3 to 5.7 min each on 16 vCPUs (Intel Xeon).", "Of these, the runs added for the analysis of the shells (methods run: r²SCAN+rVV10) used 91 vCPU-minutes.", "Of these, the runs added for the analysis of the band edges (methods run: r²SCAN+rVV10) used 85 vCPU-minutes.", "A calculation may also rest on runs that weren't added for it."]}}